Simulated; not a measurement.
{"formula": "Mg3Cd", "space_group": "P6_3/mmc", "property": "sound speeds, the Debye temperature, and rough estimates of the thermal conductivity", "method": {"name": "Christoffel's equation for sound, starting from the crystal as relaxed in optB88-vdW", "program": "VASP 6.6.1", "run_in": "optB88-vdW", "by_quantity": ["Debye temperature, longitudinal speed of sound, transverse speed of sound: optB88-vdW, from the elastic constants"], "in_general": "The elastic constants, from strained cells in the ground state's own method, give the speeds and the Debye temperature. Cahill's model gives the conductivity of a glass, and Slack's formula a rough one for the crystal, with no scattering calculated and the anharmonicity guessed from Poisson's ratio. In our test on 51 measured crystals, with r²SCAN's elastic constants, Slack's was typically off by a factor of 2.6, either way. The ground state's own program gives the stresses. Our own scripts fit the elastic constants to them, and apply the published formulas."}, "values": {"longitudinal_sound_speed_of_a_polycrystal_in_km/s": 4.26, "shear_sound_speed_of_a_polycrystal_in_km/s": 2.28, "Debye_mean_of_the_sound_speeds_in_km/s": 2.54, "highest_sound_speed_in_any_direction_in_km/s": 4.28, "lowest_sound_speed_in_any_direction_in_km/s": 2.16, "acoustic_impedance_of_a_polycrystal_in_MRayl": 15.2, "Debye_temperature_from_the_elastic_constants_in_K": 272, "least_lattice_thermal_conductivity_at_300_K_by_Cahill's_model_in_W/(m_K)": 0.6, "lattice_thermal_conductivity_at_300_K_by_Slack's_formula_in_W/(m_K)": null}, "structure": {"cell": {"a": 6.27, "c": 5.084}, "sites": [["Mg", "6h", 0.8322, 0.6644, 0.25], ["Cd", "2c", "1/3", "2/3", 0.25]], "relaxed_in": "optB88-vdW", "starting_structure": "a calculated one from the Materials Project"}, "notes_on_the_results": {"notes": ["Sound, from the elastic constants by VASP's optB88-vdW: in a polycrystal 4.26 km/s lengthwise and 2.28 in shear, from a bulk modulus of 40.0 GPa, a shear modulus of 18.5 GPa and a density of 3.56 g/cm³. Its acoustic impedance is 15.2 MRayl.", "The three waves' speeds in km/s are 4.27, 2.37 and 2.16 along a; 4.22, 2.37 and 2.37 along c. Over all directions they range from 2.16 to 4.28.", "Debye temperature: 272 K, from a mean speed of 2.54 km/s, which is over the single crystal's directions and weights the slowest waves most.", "Cahill's model gives 0.60 W/(m K) at 300 K for the conductivity that its lattice would have as a glass, which is roughly the least that it could have.", "In optB88-vdW it is a metal, whose electrons carry and scatter heat, so Slack's estimate is left out."]}, "run_times": {"this_calculation": ["The learned potential PET-OMat, finite-difference Hessian to precondition DFT's relaxation, 4 runs (8 atoms): 6 to 8 s each on 4 vCPUs (AMD EPYC), summing to 28 s.", "VASP, optB88-vdW relaxation in a fixed cell for the elastic constants, 4 runs (8 atoms, 1,573 k-points): from 3.2 min (2 steps) to 19 min (3 steps) on 16 vCPUs, summing to 41 min.", "Together these used 11 vCPU-hours."]}}